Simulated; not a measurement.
{"formula": "SeO2", "space_group": "P4_2/mbc", "property": "quasiparticle band gap", "method": {"name": "G₀W₀ from r²SCAN, without phonons or spin–orbit coupling, but for the values that name the coupling", "program": "dft", "known_error": "In our tests on 25 oxides such as SnO₂, CaO and LaAlO₃, G₀W₀ from r²SCAN missed 12 measured band gaps by 0.4 eV on average, either way, and lay 0.3 above 13 edges of absorption."}, "notes": ["For the gap with spin–orbit coupling, each band edge is moved as the coupling moves it in r²SCAN.", "Excitons absorb light below this gap: by some tens of meV in a covalent semiconductor, by up to several tenths of an eV in an oxide, and by 1 to 4 eV where molecular ions or separate groups, such as NO₂⁻ or VO₄³⁻, hold them.", "The DFT code gives the quasiparticle levels, and our own scripts extrapolate them in plane waves and k-points and interpolate them onto a denser mesh of k-points."], "structure": {"cell": {"a": 8.283, "c": 5.065}, "sites": [["Se", "8h", 0.1352, 0.207, 0], ["O", "8g", 0.3622, 0.8622, 0.25], ["O", "8h", 0.0586, 0.8278, 0]], "relaxed_in": "r²SCAN+rVV10", "starting_structure": "a calculated one from the Materials Project"}, "values": {"band_gap_eV": 5.82, "gap_type": "indirect", "valence_top_at": "Z", "conduction_bottom_at": "M", "least_direct_gap_eV": 6.11, "least_direct_gap_at": "Z", "numerical_error_eV": 0.07, "quasiparticle_weight_at_valence_top": 0.76, "quasiparticle_weight_at_conduction_bottom": 0.81, "gap_between_the_same_states_in_r²SCAN_eV": 4.05, "gap_between_the_same_states_with_bare_exchange_eV": 13.0, "band_gap_with_spin_orbit_eV": 5.81, "least_direct_gap_with_spin_orbit_eV": 6.1}, "ground_state": {"method": "r²SCAN+rVV10", "program": "dft", "energy_above_hull_meV_per_atom": 0, "band_gap_eV": 4.03, "magnetic_order": "none"}, "notes_on_the_results": {"notes": ["G₀W₀ starts from r²SCAN without rVV10, whose gap on this structure is 4.05 eV.", "On 16 k-points, with the screening and the empty bands cut off at 100 eV, G₀W₀'s gap is an unconverged 5.60 eV. Extrapolating the mesh, from 8 and 16 points, changes that by −0.01 eV. Extrapolating the basis, by runs with harder PAW files and cutoffs of up to 260 eV on a coarser mesh, and by a remainder that is fitted to higher cutoffs in small cells, changes it by +0.23 eV. The numerical error is about ±0.07 eV, mostly from the basis.", "Spin–orbit coupling changes r²SCAN's gap by under 0.02 eV.", "The remaining notes are on the crystal's structure and ground state.", "The crystal's relaxation began in space group Pbam with 24 atoms in the primitive cell, and ended within 0.03 Å of the higher symmetry of space group P4_2/mbc."]}, "run_times": {"this_property": ["G₀W₀@r²SCAN quasiparticle energies with their ground state, 4 runs (24 atoms): from 19 s (2 k-points, 901 bands, 100 eV screening cutoff) to 71 s (2 k-points, 1,784 bands, 165 eV screening cutoff) on 4 vCPUs (AMD EPYC), summing to 2.8 min.", "G₀W₀@r²SCAN quasiparticle energies with their ground state, 2 runs (24 atoms): 29 s (16 k-points, 901 bands, 100 eV screening cutoff) and 71 s (2 k-points, 3,420 bands, 260 eV screening cutoff) on 16 vCPUs (AMD EPYC).", "r²SCAN+rVV10 single point with band energies (24 atoms, 24 k-points, bands at 2 k-points): 9 s on 4 vCPUs (AMD EPYC).", "r²SCAN single point, 2 runs (24 atoms): 7 s (24 k-points) and 12 s (128 k-points) on 4 vCPUs (AMD EPYC).", "r²SCAN single point with band energies (24 atoms, 24 k-points, bands at 38 k-points): 9 s on 16 vCPUs (AMD EPYC).", "r²SCAN single point with band energies (24 atoms, 24 k-points, bands at 10 k-points): 7 s on 4 vCPUs (AMD EPYC).", "r²SCAN+SOC single point with band energies (24 atoms, 24 k-points, with a search for the band edges over many further k-points): 22 s on 16 vCPUs (AMD EPYC).", "Together these used 48 vCPU-minutes."]}}